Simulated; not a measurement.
{"formula": "TmPtIn", "space_group": "P-62m", "property": "plasma frequency and Fermi velocity", "method": {"name": "r²SCAN", "program": "Our DFT code and BoltzTraP2 26.3.1", "known_error": "In our tests on 28 metals, its plasma frequencies missed the measured ones by 13% in the median and were mostly too high, most of all in the magnets Fe and FeSn, at 1.7 and 2.6 times the measured."}, "notes": ["BoltzTraP2 interpolated the bands from 594 irreducible k-points. The sums over the Fermi surface are at 300 K, without spin–orbit coupling. The plasma frequency is Drude's, unscreened. All electrons are taken to have one mean free path λ, which isn't calculated. Correlations that make electrons heavier are left out.", "The remaining notes are on the crystal's structure and ground state.", "Tm is calculated as trivalent, with its 4f electrons held in the core, so their moment and levels are left out. Its PAW file is pslibrary's, regenerated with an added f projector that was set by agreement with VASP.", "The ground state's values with spin–orbit coupling are our DFT code's without it, plus the changes that VASP finds in r²SCAN, since our DFT code can't add it with our PAW files that hold 4f electrons in the core."], "caution": "The crystal's structure or ground state is in some doubt; see the notes after the results.", "structure": {"cell": {"a": 7.583, "c": 3.786}, "sites": [["Tm", "3f", 0.4051, 0, 0], ["Pt", "1a", 0, 0, 0], ["Pt", "2d", "1/3", "2/3", 0.5], ["In", "3g", 0.7376, 0, 0.5]], "relaxed_in": "r²SCAN", "starting_structure": "a calculated one from the Materials Project"}, "values": {"plasma_frequency_eV": 3.98, "rms_fermi_velocity_1e5_m_per_s": 4.19, "resistivity_times_mean_free_path_1e-16_ohm_m2": 15.5, "lowest_plasma_frequency_eV": 3.19, "highest_plasma_frequency_eV": 5.22, "resistivity_times_mean_free_path_along_best_axis_1e-16_ohm_m2": 9.24, "resistivity_times_mean_free_path_along_worst_axis_1e-16_ohm_m2": 23.5}, "ground_state": {"method": "r²SCAN", "program": "our DFT code", "energy_above_hull_meV_per_atom": 0, "magnetic_order_without_4f_moments": "none"}, "notes_on_the_results": {"notes": ["The plasma frequency is 3.19 eV in the ab plane and 5.22 along c, with a root mean square of 3.98. On their own k-mesh, these sums have 0.72 states per eV and atom at the Fermi level.", "The resistivity times λ is 23.5 × 10⁻¹⁶ Ω m² in the ab plane and 9.24 along c, with a harmonic mean of 15.5.", "The remaining notes are on the crystal's structure and ground state.", "Learned potentials relaxed some other structures of this formula and put them higher, and DFT didn't calculate them, so one may still be lower."]}, "run_times": {"this_property": ["Our DFT code, r²SCAN single point with band energies, 2 runs (9 atoms, 297 k-points): 29 s (bands at 49 k-points) and 39 s (bands at 108 k-points) on 4 vCPUs (AMD EPYC).", "Our DFT code, r²SCAN single point with band energies, 5 runs (9 atoms, 297 k-points): from 19 s (bands at 247 k-points) to 36 s (bands at 594 k-points) on 16 vCPUs (AMD EPYC), summing to 2.2 min.", "BoltzTraP2, band interpolation and Boltzmann transport, 4 runs (9 atoms, 6 bands): from 6 s (108 irreducible k-points) to 8 s (594 irreducible k-points) on 4 vCPUs (AMD EPYC), summing to 27 s.", "Together these used 42 vCPU-minutes."]}}